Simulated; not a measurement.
{"formula": "PrCuGa3", "space_group": "I4mm", "property": "plasma frequency and Fermi velocity", "method": {"name": "r²SCAN", "program": "Our DFT code and BoltzTraP2 26.3.1", "known_error": "In our tests on 28 metals, its plasma frequencies missed the measured ones by 13% in the median and were mostly too high, most of all in the magnets Fe and FeSn, at 1.7 and 2.6 times the measured."}, "notes": ["BoltzTraP2 interpolated the bands from 210 irreducible k-points. The sums over the Fermi surface are at 300 K, without spin–orbit coupling. The plasma frequency is Drude's, unscreened. All electrons are taken to have one mean free path λ, which isn't calculated. Correlations that make electrons heavier are left out.", "The remaining notes are on the crystal's structure and ground state.", "Pr is calculated as trivalent, with its 4f electrons held in the core, so their moment and levels are left out. Its PAW file is pslibrary's, regenerated with an added f projector that was set by agreement with VASP."], "caution": "The crystal's structure or ground state is in some doubt; see the notes after the results.", "structure": {"cell": {"a": 4.23, "c": 10.39}, "sites": [["Pr", "2a", 0, 0, 0], ["Cu", "2a", 0, 0, 0.3638], ["Ga", "2a", 0, 0, 0.5934], ["Ga", "4b", 0, 0.5, 0.2487]], "relaxed_in": "r²SCAN", "starting_structure": "a measured one from the Crystallography Open Database"}, "values": {"plasma_frequency_eV": 4.95, "rms_fermi_velocity_1e5_m_per_s": 7.91, "resistivity_times_mean_free_path_1e-16_ohm_m2": 17.7, "lowest_plasma_frequency_eV": 4.22, "highest_plasma_frequency_eV": 5.27, "resistivity_times_mean_free_path_along_best_axis_1e-16_ohm_m2": 16.2, "resistivity_times_mean_free_path_along_worst_axis_1e-16_ohm_m2": 21.5}, "ground_state": {"method": "r²SCAN", "program": "our DFT code", "energy_above_hull_meV_per_atom": 0, "magnetic_order_without_4f_moments": "none"}, "notes_on_the_results": {"notes": ["The plasma frequency is 5.27 eV in the ab plane and 4.22 along c, with a root mean square of 4.95. On their own k-mesh, these sums have 0.28 states per eV and atom at the Fermi level.", "The resistivity times λ is 16.2 × 10⁻¹⁶ Ω m² in the ab plane and 21.5 along c, with a harmonic mean of 17.7.", "The remaining notes are on the crystal's structure and ground state.", "Learned potentials relaxed some other structures of this formula and put them higher, and DFT didn't calculate them, so one may still be lower."]}, "run_times": {"this_property": ["Our DFT code, r²SCAN single point with band energies, 3 runs (5 atoms, 512 k-points): from 20 s (bands at 89 k-points) to 26 s (bands at 210 k-points) on 4 vCPUs (AMD EPYC), summing to 70 s.", "BoltzTraP2, band interpolation and Boltzmann transport, 2 runs (5 atoms, 3 bands): 7 s (210 irreducible k-points) and 8 s (89 irreducible k-points) on 4 vCPUs (Intel Xeon).", "Together these used 5.7 vCPU-minutes."]}}